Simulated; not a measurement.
{"formula": "Y3Co2Au", "space_group": "P4/mmm", "property": "orbital make-up of the electronic states", "method": {"name": "r²SCAN, with Löwdin's projections of the states", "program": "our DFT code", "known_error": "In our tests on 61 crystals, our DFT code and VASP agreed within 0.05 eV on a centre and 1 point on a share nine times in ten, but another choice of orbitals often changes a share by 10 to 60% of itself, and typically moves a centre by 0.1 eV, or by 0.3 for an early metal's d and 0.7 for a metal's p."}, "notes": ["Our DFT code projects the states on free atoms' orbitals, made orthogonal by Löwdin's method, and our own script averages over energy, so counts and shares are approximate.", "A shell's centre is the mean energy of the middle 80% of its filled states, over all its element's atoms, and its marks are the means around their 10% and 90% points. Its count includes its share of the bonds, so a formally empty shell has one too.", "Energies are from the Fermi level, and states are counted down to −12 eV, or −17 for Y 4d. A shell may have gaps between its marks, so its centre is a mean and needn't be a level. Weight in a distant band can pull a mark far out, and the centre too.", "Densities of states are of both spins, and are converged to about 5%, except beside narrow peaks and in dips. Those at the Fermi level are averaged over about 0.1 eV, so beside a steep edge they take in its tail.", "The rest of the states lies in shells that aren't named, such as most elements' outer s, or in no orbital, as between the atoms. Most metals' empty p shells aren't projected on, so their neighbours' counts and shares take in part of that weight.", "The d shell of Y is wide enough to take in part of the neighbours' states, so its weight in the filled states and at the Fermi level can be too high.", "These states are calculated without spin–orbit coupling, which would split Au 5d.", "The remaining notes are on the crystal's structure and ground state.", "r²SCAN puts the magnetic metals Cr, Fe and Co too low in energy beside many of their compounds, so one that has been made can seem unstable, most of all where that element is among its competing phases.", "r²SCAN can give a metal moments that are too large, or that the real one lacks, and can choose the wrong order."], "values": {"filled_shells": {"Y 4d": {"electrons_per_atom": 2.3, "centre_eV": -1.88, "lower_mark_eV": -4.5, "upper_mark_eV": -0.4}, "Co 3d": {"electrons_per_atom": 7.8, "centre_eV": -1.8, "lower_mark_eV": -2.9, "upper_mark_eV": -0.8}, "Au 5d": {"electrons_per_atom": 9.6, "centre_eV": -5.06, "lower_mark_eV": -5.6, "upper_mark_eV": -4.1}}, "states_at_the_fermi_level_per_eV_per_atom": 0.46, "mean_states_per_eV_per_atom_in_ranges_from_the_fermi_level": {"−1.5 to 0 eV": 1.12, "−0.3 to 0 eV": 0.46, "0 to 0.3 eV": 0.48, "0 to 1.5 eV": 0.59}, "shares_at_the_fermi_level_percent": {"Y 4d": 51, "Co 3d": 14, "Au 5d": 3, "the rest": 33}, "states_at_the_fermi_level_per_eV_per_atom_of_its_element": {"Y 4d": 0.46, "Co 3d": 0.19, "Au 5d": 0.079}}, "structure": {"cell": {"a": 3.443, "c": 10.491}, "sites": [["Y", "1a", 0, 0, 0], ["Y", "2g", 0, 0, 0.3191], ["Co", "2h", 0.5, 0.5, 0.1649], ["Au", "1d", 0.5, 0.5, 0.5]], "relaxed_in": "r²SCAN", "starting_structure": "a calculated one from the Alexandria database"}, "ground_state": {"method": "r²SCAN", "program": "our DFT code", "energy_above_hull_meV_per_atom": 41, "magnetic_order": "antiferromagnetic"}, "notes_on_the_results": {"notes": ["Within 1.5 eV of the Fermi level the density of states, per eV and atom and averaged over about 0.1 eV, is highest (1.84) at −0.90 eV. It stays above half of that from −2.53 to −0.63 eV, which reaches beyond those 1.5 eV. Within 1.5 eV of the Fermi level it is lowest (0.44) at +0.70 eV."]}, "run_times": {"this_property": ["Our DFT code, r²SCAN single point with density of states (12 atoms, 300 k-points, 1,444-point k-mesh for the density of states, spin-polarised): 45 s on 16 vCPUs (AMD EPYC)."]}}